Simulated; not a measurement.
{"property": "XPS core-level shifts at a defect", "host": "Hf₀.₅Zr₀.₅O₂ in hafnia's polar orthorhombic form, with Hf and Zr in alternate (001) planes", "formula": "HfZrO4", "space_group": "Pc", "defect": "N on a site of O next to Y on a site of Zr", "symbol": "N_O–Y_Zr(+2)", "charge": 2, "series": ["Core-level shifts of N in Hf₀.₅Zr₀.₅O₂ in hafnia's polar orthorhombic form, with Hf and Zr in alternate (001) planes", "Core-level shifts of Y in Hf₀.₅Zr₀.₅O₂ in hafnia's polar orthorhombic form, with Hf and Zr in alternate (001) planes", "Core-level shifts of the host's atoms around a guest on a site of O next to Y on a site of Zr in Hf₀.₅Zr₀.₅O₂ in hafnia's polar orthorhombic form, with Hf and Zr in alternate (001) planes"], "method": "Every value is calculated by DFT, and not measured, in the plane-wave PAW program VASP 6.6.1. The cell has 144 sites, on a lattice from r²SCAN in our DFT code, with one mean-value k-point, a cutoff of 410 eV and the PAW files Hf_sv_GW, N, O, Y_sv and Zr_sv. The start is the lowest state of this charge in an earlier search of many sites, shapes and spins, in r²SCAN and HSE06. Its relaxation is in the meta-GGA r²SCAN, as a closed shell. That state's bonds, charges and core levels are used to choose at most three atoms, within 5.5 Å of the defect. On that structure, r²SCAN, the screened hybrid HSE06 and the GGA PBEsol give each one's binding energy as the difference of two total energies (ΔSCF), without and with a whole core hole. Its electron leaves the cell, the valence electrons relax, and the atoms and the other core electrons are held. The hole has no spin, and there is no spin–orbit coupling. Such an energy holds a constant of the PAW file, so only its shift is given, from a reference in the same supercell. Our own code aligns each cell with the perfect one by its far atoms' core levels, and takes out the potential of a charged defect's images, as Kumagai and Oba's point charges (Phys. Rev. B 89, 195205) in the crystal's calculated static permittivity. Bader charges are from critic2, with the smooth valence density summed in the whole density's basins, so they can differ from all-electron ones. The warm-ups start from neutral atoms' density, which in a charged cell draws a harmless warning from VASP's mixer (BRMIX).", "definitions": "A positive shift is to a higher binding energy. It's that between two peaks of one sample, with one Fermi level, in the limit of few defects. A defect that moves the Fermi level also moves all the peaks together, which isn't counted. A charged defect's own potential is counted, with no screening by free carriers or by a nearby defect of the other sign. The initial-state part is from the Kohn–Sham core level in the ground state, and the screening part is the rest, which is negative where the electrons screen the hole better than at the reference. The final state is the one that an SCF with a closed shell reached, and there are no satellites, widths or intensities. Few atoms lie beside a dilute defect, so a shift doesn't show that its peak could be seen. A small v is a vacancy.", "lab_check": "This method missed its lab check, whose mark was a mean miss of 25%. On 36 shifts of a host's atom with one or two known bonds changed, r²SCAN's mean miss was 0.63 eV, or 56% of the measured shifts' mean size (59% in HSE06 and 52% in PBEsol). Of the 34 that were measured at 0.3 eV or more, it gave 33 the right sign and 1 almost no shift, but it gave the smaller shift of Si–H in silicon the wrong sign. All are lines of O, C, Si, Ge or As, so no metal's line was checked, and none was measured at a lone defect in a bulk crystal. They are of the same bond at a surface, at an interface or in a film, where its strain, screening and charge differ. Our shift was too large in 13 of the 14 where our defect was charged (mostly O–H), and too small in 15 of the 22 where it was neutral. On 6 shifts between two forms of a guest, mostly in heavily doped or implanted samples, r²SCAN's mean miss was 2.55 eV (89%), with every sign right. Most of that miss is from two shifts in SiO₂ between forms of opposite charge, which it made about 2.5 times too large.", "known_error": "In our tests in r²SCAN, a cell about twice as large moved 35 shifts at 16 charged defects by a mean 0.02 eV (1.5% of their mean size) and at most 0.08, and 12 shifts at 6 neutral ones by a mean 0.04 eV (6%) and at most 0.15, at a deep defect in silicon. A cutoff of 600 eV with harder PAW files for the light elements moved 20 shifts by a mean 0.01 eV (0.7%). Like atoms' core levels in the perfect cells differ by up to 0.04 eV, and mostly by under 0.01, so a shift of under 0.1 eV means little. Searching 61 defects again, with three times the random moves, found a lower state at 7 of their 183 stable charges (4%).", "notes": ["In our tests on a few gas molecules, this PAW file for Hf, with its frozen core, made Hf 4f shifts from the HfO₂ molecule's line about 0.3 eV (19%) larger than all-electron ΔSCF's in PySCF."], "lines": [{"line": "N 1s", "atom": "N1", "which": "the defect's own N", "neighbours_in_r²SCAN": "2 O at 1.47 to 1.48 Å and 2 Hf at 2.11 to 2.27 Å", "Bader_charge_in_r²SCAN_e": -0.27, "against": "the line of N_O(-1) in the same crystal", "shift_eV": {"r²SCAN": 6.21, "HSE06": 6.33, "PBEsol": 5.91}, "agreement_between_methods": "The three methods agree on the sign. They span 0.42 eV, or 7% of their mean size.", "parts_in_r²SCAN_eV": {"initial_state": 5.55, "screening": 0.66}, "alignment_and_images_included_in_r²SCAN_eV": 0.35, "reference_sites_in_r²SCAN": [{"neighbours": "2 Hf at 2.09 to 2.18 Å, 2 Zr at 2.10 to 2.17 Å and 4 O at 2.57 to 2.69 Å", "Bader_charge_e": -1.66}]}, {"line": "Y 3d", "atom": "Y2", "which": "the defect's own Y", "neighbours_in_r²SCAN": "7 O at 2.14 to 2.98 Å", "Bader_charge_in_r²SCAN_e": 2.24, "against": "the line of Y_Hf(-1) in the same crystal", "shift_eV": {"r²SCAN": 0.73, "HSE06": 0.77, "PBEsol": 0.71}, "agreement_between_methods": "The three methods agree on the sign. They span 0.06 eV, or 8% of their mean size.", "parts_in_r²SCAN_eV": {"initial_state": 0.76, "screening": -0.03}, "alignment_and_images_included_in_r²SCAN_eV": 0.4, "reference_sites_in_r²SCAN": [{"neighbours": "7 O at 2.16 to 2.35 Å", "Bader_charge_e": 2.24}]}, {"line": "Hf 4f", "atom": "Hf8", "which": "the Hf whose bonds the defect changes most, or one of several such, which is on or near a site of its own, 2.2 Å from the nearest part of the defect", "neighbours_in_r²SCAN": "6 O at 2.08 to 2.22 Å and 1 N at 2.27 Å", "Bader_charge_in_r²SCAN_e": 2.61, "against": "the line of Hf in the perfect crystal", "shift_eV": {"r²SCAN": 0.19, "HSE06": 0.2, "PBEsol": 0.17}, "agreement_between_methods": "The three methods agree on the sign. They span 0.03 eV, or 16% of their mean size.", "parts_in_r²SCAN_eV": {"initial_state": 0.23, "screening": -0.04}, "alignment_and_images_included_in_r²SCAN_eV": 0.21, "reference_sites_in_r²SCAN": [{"neighbours": "7 O at 2.04 to 2.25 Å", "Bader_charge_e": 2.66}]}], "structure_in_r²SCAN": {"shape": "One N lies between the sites, with 2 O at 1.47 to 1.48 Å and 2 Hf at 2.11 to 2.27 Å. One Y lies on a 7-fold site of Zr, with 7 O at 2.14 to 2.98 Å. A 3-fold site of O is empty, 1.16 Å from the N and 2.27 Å from the Y. Those two atoms are 3.37 Å apart. The empty site of O is of kind 3 of 4, which has 2 Hf at 2.04 to 2.13 Å and 1 Zr at 2.17 Å in the perfect crystal.", "largest_force_eV_per_Å": 0.03, "triplet_above_the_closed_shell_at_this_structure_and_k_point_eV": 3.79, "nearest_and_most_shifted_atoms": {"columns": "atom, x, y and z (Å from the defect's middle), Bader charge (e), and initial-state shift (eV; Hf 4f, N 1s, O 1s, Y 3d and Zr 3d) from its own site in the perfect crystal, or for one of the defect's own atoms from its reference", "rows": ["N1 -0.725 -0.601 1.166 -0.27 +5.55", "Y2 0.696 0.823 -1.533 +2.24 +0.76", "O3 -1.124 -0.336 2.553 -0.91 +2.55", "O4 -2.029 -0.819 0.500 -0.90 +2.65", "Hf5 -1.810 1.205 1.075 +2.53 -0.04", "O6 1.464 -1.042 -2.243 -1.32 -0.19", "O7 2.042 1.842 -0.118 -1.35 -0.02", "Hf8 0.994 -2.084 1.139 +2.61 +0.23", "O9 2.245 1.857 -2.789 -1.34 +0.17", "O10 -0.527 2.247 -2.804 -1.35 -0.07", "O11 -1.195 -0.229 -2.208 -1.33 +0.06", "O12 -0.608 2.203 -0.193 -1.35 +0.43", "O13 2.412 -0.794 0.291 -1.35 +0.54", "O14 -0.584 -2.883 -0.198 -1.34 +0.40", "O15 -0.458 -2.960 2.395 -1.33 +0.26", "O16 1.437 -0.899 2.846 -1.31 +0.29", "O17 -0.450 2.175 2.356 -1.34 +0.51", "Zr18 -2.078 -2.008 3.658 +2.68 +0.52", "O19 -3.124 1.864 2.422 -1.32 +0.49", "O20 -3.323 1.825 -0.191 -1.34 +0.54", "O21 2.179 -3.295 2.348 -1.32 +0.51"]}, "references": {"N_O(-1)": "One N lies on a 4-fold site of O, with 2 Hf at 2.09 to 2.18 Å, 2 Zr at 2.10 to 2.17 Å and 4 O at 2.57 to 2.69 Å. The site of O that holds N is of kind 1 of 4, which has 2 Hf at 2.12 to 2.24 Å and 2 Zr at 2.15 to 2.26 Å in the perfect crystal.", "Y_Hf(-1)": "One Y lies on a 7-fold site of Hf, with 7 O at 2.16 to 2.35 Å."}, "primitive_cell_Å": ["0.0000 5.0511 0.0000", "-0.0077 0.0000 5.0781", "5.2654 0.0000 -0.0080"], "supercell_matrix": [[-2, 1, -1], [1, -2, -1], [-1, -2, 1]], "nearest_image_Å": 12.5}, "run_times": ["r²SCAN relaxation in VASP, with core levels and a triplet's single point, 3 runs (144 atoms): 734 to 1,362 s each on 16 vCPUs (AMD EPYC).", "r²SCAN relaxation of the perfect cell in VASP, with core levels (144 atoms): 748 s on 16 vCPUs (AMD EPYC).", "r²SCAN single point in VASP, and its Bader charges in critic2, 4 runs (144 atoms): 177 to 322 s each on 16 vCPUs (AMD EPYC, Intel Xeon).", "r²SCAN single points without a core hole and with each, in VASP, from a semilocal warm-up, 5 runs (144 atoms): 438 to 1,231 s each on 16 vCPUs (AMD EPYC).", "HSE06 single point without a core hole, in VASP, from a semilocal warm-up, 4 runs (144 atoms): 1,276 to 1,920 s each on 16 vCPUs (AMD EPYC).", "HSE06 single point with a core hole, in VASP, from a semilocal warm-up, 10 runs (144 atoms): 953 to 1,483 s each on 16 vCPUs (AMD EPYC, Intel Xeon).", "PBEsol single points without a core hole and with each, in VASP, from a semilocal warm-up, 5 runs (144 atoms): 208 to 780 s each on 16 vCPUs (AMD EPYC).", "PBEsol single point without a core hole, in VASP, from a semilocal warm-up (144 atoms): 122 s on 16 vCPUs (AMD EPYC)."]}